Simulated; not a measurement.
{"formula": "Sr4AsNTe", "space_group": "Cmcm", "property": "effective masses", "method": {"name": "r²SCAN+rVV10 without spin–orbit coupling or phonons, as the bare bands' conductivity masses, averaged over each edge's carriers at 300 K", "program": "The DFT code and BoltzTraP2 26.3.1"}, "notes": ["A carrier's mass is the harmonic mean over directions.", "The distance to the next band is the least at one k-point, among the states within 0.1 eV of the edge.", "Spin–orbit coupling on its heavy atoms can change the masses markedly.", "Coordinates of k are in the reciprocal axes of the conventional cell.", "The remaining notes are on the crystal's structure and ground state.", "Without spin–orbit coupling, a narrow gap in r²SCAN+rVV10 of a compound of Sb, Te, Hg or Tl can be too wide as well as too narrow."], "caution": "Some of these results are doubtful; see the notes after them.", "values": {"electron_mass_mₑ": 0.35, "electron_masses_by_direction_mₑ": {"along a": 0.27, "along c": 0.27, "along b": 0.86}, "electron_density_of_states_mass_mₑ": 0.38, "effective_density_of_conduction_states_at_300_K_per_cm3": 5.9e+18, "conduction_bottom_at": "zone-boundary point k = (0, 1, 0)", "distance_to_the_next_conduction_band_eV": 0.65, "hole_mass_mₑ": 0.6, "hole_masses_by_direction_mₑ": {"along c": 0.44, "along a": 0.45, "along b": 1.9}, "hole_density_of_states_mass_mₑ": 0.92, "effective_density_of_valence_states_at_300_K_per_cm3": 2.2e+19, "valence_top_at": "Γ", "distance_to_the_next_valence_band_eV": 0.0}, "structure": {"cell": {"a": 7.087, "b": 16.415, "c": 7.089}, "sites": [["Sr", "4c", 0, 0.0802, 0.25], ["Sr", "4c", 0, 0.4059, 0.25], ["Sr", "8d", 0.25, 0.25, 0], ["As", "4c", 0, 0.8861, 0.25], ["N", "4c", 0, 0.2529, 0.25], ["Te", "4c", 0, 0.6067, 0.25]], "relaxed_in": "r²SCAN+rVV10", "starting_structure": "a calculated one from the Alexandria database"}, "ground_state": {"method": "r²SCAN+rVV10", "program": "dft", "energy_above_hull_meV_per_atom": 13, "magnetic_order": "none"}, "notes_on_the_results": {"notes": ["The gap of these bands, 0.64 eV, is well under HSE06's with spin–orbit coupling, 1.13, so a light band's mass is probably too light."], "on_the_method": {"known_error": "These bands' gap is far from HSE06's, which our tests don't cover, and a light band's mass can then be off by a factor of two or more."}}, "run_times": {"this_property": ["r²SCAN+rVV10 single point with band energies, 6 runs (14 atoms, 75 k-points): from 12 s (bands at 36 k-points) to 24 s (bands at 249 k-points) on 16 vCPUs (AMD EPYC), summing to 2.0 min.", "BoltzTraP2, band interpolation and Boltzmann transport (14 atoms, 4 bands, 674 irreducible k-points): 14 s on 4 vCPUs (AMD EPYC).", "Together these used 33 vCPU-minutes."]}}